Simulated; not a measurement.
{"formula": "Ag6(TeO6)(O2)", "space_group": "R-3", "property": "relaxed structure and formation energy", "method": {"name": "r²SCAN", "program": "dft", "known_error": "On oxides and halides in our tests, it missed measured formation enthalpies by 0.07 eV per atom and volumes by 1% on average. Its competing phases and elements may have used any of our builds. Put on one zero, their energies agreed within 0.13 meV per atom in nine of ten, but about one magnetic run in fifty ended in another state."}, "notes": ["A learned potential took the relaxation's first steps, and DFT finished it. No distortion of lower symmetry was looked for, except any that an order of spins or orbitals brings, so the crystal may be unstable against one.", "The values with spin–orbit coupling rest on a further run, with no atom moved and the spins started along c. All the others leave it out.", "The hull is built from a list of measured and predicted phases of these elements, in the same method. Most of those were relaxed by a learned potential and then loosely by DFT, which in a few left the potential's cell as it was.", "In our tests the cohesive energies of 22 transition metals missed by 0.4 eV per atom on average, and a compound carries its elements' errors in proportion.", "A label such as O1 counts that element's sites, in the structure's order.", "The formation energy is relative to fcc Ag, trigonal Te and O₂ molecules.", "Our list of phases has no other structure of this formula, so none was compared.", "Its gap is called direct or indirect in the zone of the magnetic cell, which is twice as large as the crystal's primitive cell and folds its bands.", "Where the moments lie on non-metals, the gap in r²SCAN can be far narrower than a hybrid functional's.", "r²SCAN can choose the wrong magnetic order, or give one to a crystal that really has none."], "caution": "Some of these results are doubtful; see the notes after them.", "structure": {"cell": {"a": 8.895, "c": 9.121}, "sites": [["Ag", "18f", 0.0387, 0.2549, 0.6941], ["Te", "3a", 0, 0, 0], ["O", "6c", 0, 0, 0.4272], ["O", "18f", 0.0913, 0.2087, 0.1211]], "relaxed_in": "r²SCAN", "before_relaxation": {"source": "a calculated one from the Alexandria database", "space_group": "R-3", "cell": {"a": 9.066, "c": 9.3}, "sites": [["Ag", "18f", 0.0479, 0.2563, 0.6972], ["Te", "3a", 0, 0, 0], ["O", "6c", 0, 0, 0.427], ["O", "18f", 0.0969, 0.2084, 0.1208]]}}, "values": {"formation_energy_eV_per_atom": -0.378, "energy_above_hull_meV_per_atom": 42, "cohesive_energy_eV_per_atom": 3.19, "band_gap_eV": 0.1, "gap_is_direct": false, "least_direct_gap_eV": 0.14, "density_g_per_cm3": 7.2, "volume_Å3_per_atom": 13.89, "magnetic_order": "antiferromagnetic", "kind_of_order_is_decided_in_this_method": true, "net_moment_μB_per_formula_unit": 0.0, "formation_energy_with_spin_orbit_eV_per_atom": -0.372, "band_gap_with_spin_orbit_eV": 0.1, "dimensions_of_bonding": 3, "is_polar": false, "nearest_neighbours_Å": {"O–O": 1.33, "Te–O": 1.95, "Ag–O": 2.21}, "neighbours": {"Ag": "5 O (4 at 2.21 to 2.48 and 1 at 2.91 Å) [1 more O at 3.11 Å]", "Te": "6 O at 1.95 Å [TeO₆ octahedron]", "O1": "1 O at 1.33 Å and 3 Ag at 2.39 Å", "O2": "1 Te at 1.95 Å and 4 Ag (3 at 2.21 to 2.48 and 1 at 2.91 Å)"}, "shortest_distances_of_other_pairs_Å": {"Ag–Ag": 3.21}, "lowest_mixture_of_other_formulas": [{"formula": "Ag6TeO6", "space_group": "R-3", "share_of_atoms": 0.867, "formation_energy_eV_per_atom": -0.48, "structure_is_by_analogy": true}, {"formula": "O2", "space_group": "C2/m", "share_of_atoms": 0.133, "formation_energy_eV_per_atom": -0.028, "structure_is_from": "the Materials Project"}], "energy_above_that_mixture_meV_per_atom": 42}, "notes_on_the_results": {"notes": ["Through its 5 O, Ag shares edges with 3 Ag and 2 Te, and corners with 8 Ag (Ag–O–Ag 88 to 159°). Through its 6 O, Te shares edges with 12 Ag.", "The relaxed crystal is itself among the listed phases, one from Alexandria.", "Spin–orbit coupling changes the gap by at most a third, and on average narrows the direct gaps by under a third of the least one, so the bands are taken not to be inverted by it. Its band edges weren't searched for again with spin–orbit coupling, so its gap with that may be too wide."]}, "run_times": {"relaxation_and_ground_state": ["The learned potential PET-MAD, first guess at the structure, which DFT may not use (15 atoms): 17 s on 4 vCPUs (AMD EPYC).", "r²SCAN single point, 5 runs (15 atoms): from 8 s (100 k-points, light settings) to 17 s (100 k-points, spin-polarised, light settings) on 4 vCPUs (AMD EPYC), summing to 67 s.", "r²SCAN single point, 11 runs: from 6 s (15 atoms, 128 k-points, spin-polarised, light settings) to 2.3 min (30 atoms, 400 k-points, spin-polarised) on 16 vCPUs, summing to 6.0 min.", "r²SCAN relaxation, 2 runs (15 atoms, 196 k-points): 19 s (spin-polarised, 9 steps) and 19 s (8 steps) on 16 vCPUs (AMD EPYC).", "r²SCAN single point with band energies, 3 runs (30 atoms, spin-polarised): from 21 s (36 k-points, bands at 10 k-points) to 2.9 min (400 k-points, bands at 175 k-points) on 16 vCPUs (AMD EPYC), summing to 5.9 min.", "r²SCAN+SOC single point with band energies (30 atoms, 36 k-points, bands at 10 k-points): 6.3 min on 16 vCPUs (AMD EPYC).", "Together these used 5.1 vCPU-hours."]}}